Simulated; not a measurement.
{"material": "Si/Si₀.₂₅Ge₀.₇₅ on Si₀.₅Ge₀.₅(001)", "family": "junctions of silicon, germanium and tin", "design": {"substrate": "Si0.5Ge0.5", "face": "001", "first": "Si", "second": "Si0.25Ge0.75"}, "junction": "Si/Si₀.₂₅Ge₀.₇₅ on Si₀.₅Ge₀.₅(001)", "substrate": "Si0.5Ge0.5", "face": "001", "method": "VASP. Each layer is strained to the substrate's lattice and relaxed in r²SCAN+rVV10. Its band edges are HSE06's, plus the shift that spin–orbit coupling gives the valence edge in r²SCAN. A superlattice of the two, relaxed in r²SCAN, lines them up. An alloy's conduction edge is the centre of its lowest unfolded valley. Its valence edge comes from the centre of its cell's three top levels, split again by the standard three-band formula, with its parents' calculated splitting under this strain and the cell's own strength of spin–orbit coupling.", "check_against_measurements": {"summary": "Against 19 measured junctions on (001), the barrier for holes missed by 0.10 eV on average, which passed narrowly. Most were measured by only one laboratory each, 17 have pure silicon as one side, and only three differ in tin, by up to 10%. The four barriers for electrons all join silicon to alloys with at most 35% germanium, so those in germanium-rich or tin alloys are unchecked, as are junctions of germanium with its tin alloys, the (110) face and the gaps.", "properties": {"barrier for holes": {"bar": "met", "least_change_taken_as_resolved": "0.2 eV"}, "barrier for electrons": {"bar": "missed, with only four measured junctions against the six needed, though those were 0.05 eV off on average", "least_change_taken_as_resolved": "0.2 eV"}}}, "limits": "The atoms are at rest and the interfaces abrupt. Each layer is taken as coherent and uniform, whether or not it could be grown so. This method's gaps are mostly too small, by up to about 0.3 eV in cubic III–V compounds, 0.5 in cubic II–VI ones and 0.9 in ZnO, so it can close a narrow gap that is really open. Against the centre of the top levels in cells of 256 atoms, in r²SCAN without spin–orbit coupling, an alloy's valence edge was mostly within 0.04 eV, but up to 0.12 too low in alloys of very unlike anions, whose highest, partly localised level lay up to 0.18 above it. The small cell also mixes the valleys, so the conduction edge can lie 0.3 eV above the cell's lowest level, and is then uncertain by about 0.1.", "definition": "A barrier is the step in energy that a carrier meets in passing from the first layer into the second, as the mean of the superlattice's two interfaces. For electrons it is the second layer's conduction edge less the first's, and for holes the first layer's valence edge less the second's.", "barriers_eV": {"HSE06": {"electrons": 0.583, "holes": -0.451}, "HSE06 with spin–orbit coupling": {"electrons": 0.583, "holes": -0.527}}, "alignment_as_calculated": "of type II, with electrons in the first layer and holes in the second, whose edges lie 0.27 eV apart", "first_layer": {"material": "Si", "cell": "four atoms", "unstrained_a_by_Vegards_law_A": 5.432, "mean_strain_in_plane_percent": 2.01, "strain_along_growth_axis_percent": -1.54, "mean_tensile_stress_in_plane_GPa": 3.5, "mean_bond_lengths_A": {"Si–Si": 2.372}, "band_gap_eV": {"HSE06": 0.794, "HSE06 with spin–orbit coupling": 0.793}, "HSE06_valleys_above_conduction_edge_eV": {"Δ": [0.33, 0.33, -0.0], "X": [0.47, 0.47, 0.18], "L": [1.13, 1.13, 1.13, 1.13], "Γ": [2.26]}, "r2SCAN_splitting_of_top_two_valence_bands_eV": 0.239, "structure_before_relaxing": {"cell_A": [[3.918, 0.0, 0.0], [0.0, 3.918, 0.0], [0.0, 0.0, 5.332]], "symbols": ["Si", "Si", "Si", "Si"], "positions_A": [[0.0, 0.0, 0.666], [1.959, 0.0, 1.999], [1.959, 1.959, 3.332], [0.0, 1.959, 4.665]]}, "structure_after_relaxing": {"cell_A": [[3.918, 0.0, 0.0], [0.0, 3.918, 0.0], [0.0, 0.0, 5.348]], "symbols": ["Si", "Si", "Si", "Si"], "positions_A": [[-0.0, 0.0, 0.669], [1.959, -0.0, 2.006], [1.959, 1.959, 3.343], [0.0, 1.959, 4.68]]}}, "second_layer": {"material": "Si0.25Ge0.75", "cell": "one special quasirandom structure of 32 atoms", "unstrained_a_by_Vegards_law_A": 5.596, "mean_strain_in_plane_percent": -0.98, "strain_along_growth_axis_percent": 0.53, "mean_tensile_stress_in_plane_GPa": -1.3, "mean_bond_lengths_A": {"Ge–Ge": 2.431, "Si–Ge": 2.393, "Si–Si": 2.357}, "band_gap_eV": {"HSE06": 0.927, "HSE06 with spin–orbit coupling": 0.848}, "HSE06_valleys_above_conduction_edge_eV": {"Δ": [0.0, 0.0, 0.12], "X": [0.14, 0.12, 0.19], "L": [0.18, 0.19, 0.17, 0.2], "Γ": [0.85]}, "splitting_of_top_two_valence_bands_from_its_parents_under_this_strain_eV": 0.075, "small_cells_own_highest_level_above_the_valence_edge_eV": -0.003, "structure_before_relaxing": {"cell_A": [[7.836, 0.0, 0.0], [0.0, 7.836, 0.0], [0.0, 0.0, 11.296]], "symbols": ["Ge", "Ge", "Ge", "Ge", "Si", "Ge", "Ge", "Ge", "Ge", "Ge", "Ge", "Ge", "Si", "Si", "Ge", "Ge", "Ge", "Ge", "Ge", "Si", "Ge", "Ge", "Ge", "Ge", "Ge", "Ge", "Si", "Ge", "Si", "Ge", "Si", "Si"], "positions_A": [[0.0, 0.0, 0.706], [1.959, 0.0, 2.118], [1.959, 1.959, 3.53], [0.0, 1.959, 4.942], [0.0, 0.0, 6.354], [1.959, 0.0, 7.766], [1.959, 1.959, 9.178], [0.0, 1.959, 10.59], [0.0, 3.918, 0.706], [1.959, 3.918, 2.118], [1.959, 5.877, 3.53], [0.0, 5.877, 4.942], [0.0, 3.918, 6.354], [1.959, 3.918, 7.766], [1.959, 5.877, 9.178], [0.0, 5.877, 10.59], [3.918, 0.0, 0.706], [5.877, 0.0, 2.118], [5.877, 1.959, 3.53], [3.918, 1.959, 4.942], [3.918, 0.0, 6.354], [5.877, 0.0, 7.766], [5.877, 1.959, 9.178], [3.918, 1.959, 10.59], [3.918, 3.918, 0.706], [5.877, 3.918, 2.118], [5.877, 5.877, 3.53], [3.918, 5.877, 4.942], [3.918, 3.918, 6.354], [5.877, 3.918, 7.766], [5.877, 5.877, 9.178], [3.918, 5.877, 10.59]]}, "structure_after_relaxing": {"cell_A": [[7.836, 0.0, 0.0], [0.0, 7.836, 0.0], [0.0, 0.0, 11.252]], "symbols": ["Ge", "Ge", "Ge", "Ge", "Si", "Ge", "Ge", "Ge", "Ge", "Ge", "Ge", "Ge", "Si", "Si", "Ge", "Ge", "Ge", "Ge", "Ge", "Si", "Ge", "Ge", "Ge", "Ge", "Ge", "Ge", "Si", "Ge", "Si", "Ge", "Si", "Si"], "positions_A": [[-0.004, -0.004, 0.704], [1.969, -0.003, 2.115], [1.986, 1.963, 3.552], [-0.0, 1.963, 4.981], [-0.008, -0.012, 6.335], [1.94, -0.006, 7.707], [1.956, 1.989, 9.099], [0.0, 1.967, 10.542], [-0.008, 3.923, 0.709], [1.964, 3.922, 2.11], [1.954, 5.874, 3.535], [-0.024, 5.872, 4.952], [0.017, 3.93, 6.356], [1.965, 3.924, 7.686], [1.986, 5.846, 9.117], [-0.023, 5.87, 10.513], [3.924, -0.035, 0.674], [5.869, -0.026, 2.146], [5.851, 1.967, 3.558], [3.919, 1.989, 4.957], [3.925, 0.019, 6.307], [5.895, -0.029, 7.736], [5.881, 1.963, 9.122], [3.918, 1.963, 10.536], [3.928, 3.953, 0.68], [5.874, 3.945, 2.14], [5.88, 5.87, 3.541], [3.94, 5.846, 4.928], [3.9, 3.901, 6.33], [5.87, 3.945, 7.713], [5.852, 5.871, 9.138], [3.94, 5.873, 10.507]]}}, "superlattice_before_relaxing": {"cell_A": [[7.836, 0.0, 0.0], [0.0, 7.836, 0.0], [0.0, 0.0, 32.923]], "symbols": ["Si", "Si", "Si", "Si", "Si", "Si", "Si", "Si", "Si", "Si", "Si", "Si", "Si", "Si", "Si", "Si", "Si", "Si", "Si", "Si", "Si", "Si", "Si", "Si", "Si", "Si", "Si", "Si", "Si", "Si", "Si", "Si", "Si", "Si", "Si", "Si", "Si", "Si", "Si", "Si", "Si", "Si", "Si", "Si", "Si", "Si", "Si", "Si", "Ge", "Ge", "Ge", "Ge", "Si", "Ge", "Ge", "Ge", "Ge", "Ge", "Ge", "Ge", "Si", "Si", "Ge", "Ge", "Ge", "Ge", "Ge", "Si", "Ge", "Ge", "Ge", "Ge", "Ge", "Ge", "Si", "Ge", "Si", "Ge", "Si", "Si", "Ge", "Ge", "Ge", "Ge", "Ge", "Ge", "Ge", "Ge", "Ge", "Ge", "Ge", "Si", "Ge", "Ge", "Si", "Ge"], "positions_A": [[0.0, 0.0, 0.669], [1.959, 0.0, 2.006], [1.959, 1.959, 3.343], [0.0, 1.959, 4.68], [0.0, 0.0, 6.017], [1.959, 0.0, 7.354], [1.959, 1.959, 8.691], [0.0, 1.959, 10.028], [0.0, 0.0, 11.365], [1.959, 0.0, 12.702], [1.959, 1.959, 14.039], [0.0, 1.959, 15.377], [0.0, 3.918, 0.669], [1.959, 3.918, 2.006], [1.959, 5.877, 3.343], [0.0, 5.877, 4.68], [0.0, 3.918, 6.017], [1.959, 3.918, 7.354], [1.959, 5.877, 8.691], [0.0, 5.877, 10.028], [0.0, 3.918, 11.365], [1.959, 3.918, 12.702], [1.959, 5.877, 14.039], [0.0, 5.877, 15.377], [3.918, 0.0, 0.669], [5.877, 0.0, 2.006], [5.877, 1.959, 3.343], [3.918, 1.959, 4.68], [3.918, 0.0, 6.017], [5.877, 0.0, 7.354], [5.877, 1.959, 8.691], [3.918, 1.959, 10.028], [3.918, 0.0, 11.365], [5.877, 0.0, 12.702], [5.877, 1.959, 14.039], [3.918, 1.959, 15.377], [3.918, 3.918, 0.669], [5.877, 3.918, 2.006], [5.877, 5.877, 3.343], [3.918, 5.877, 4.68], [3.918, 3.918, 6.017], [5.877, 3.918, 7.354], [5.877, 5.877, 8.691], [3.918, 5.877, 10.028], [3.918, 3.918, 11.365], [5.877, 3.918, 12.702], [5.877, 5.877, 14.039], [3.918, 5.877, 15.377], [7.832, 7.832, 16.75], [1.969, 7.833, 18.16], [1.986, 1.963, 19.597], [7.836, 1.963, 21.026], [7.828, 7.824, 22.381], [1.94, 7.83, 23.752], [1.956, 1.989, 25.144], [0.0, 1.967, 26.587], [7.828, 3.923, 16.754], [1.964, 3.922, 18.155], [1.954, 5.874, 19.58], [7.812, 5.872, 20.997], [0.017, 3.93, 22.401], [1.965, 3.924, 23.731], [1.986, 5.846, 25.162], [7.813, 5.87, 26.558], [3.924, 7.801, 16.719], [5.869, 7.81, 18.191], [5.851, 1.967, 19.603], [3.919, 1.989, 21.002], [3.925, 0.019, 22.352], [5.895, 7.808, 23.781], [5.881, 1.963, 25.167], [3.918, 1.963, 26.581], [3.928, 3.953, 16.725], [5.874, 3.945, 18.185], [5.88, 5.87, 19.586], [3.94, 5.846, 20.973], [3.9, 3.901, 22.375], [5.87, 3.945, 23.758], [5.852, 5.871, 25.183], [3.94, 5.873, 26.552], [7.832, 7.832, 28.001], [1.969, 7.833, 29.412], [1.986, 1.963, 30.849], [7.836, 1.963, 32.277], [7.828, 3.923, 28.006], [1.964, 3.922, 29.407], [1.954, 5.874, 30.832], [7.812, 5.872, 32.249], [3.924, 7.801, 27.971], [5.869, 7.81, 29.442], [5.851, 1.967, 30.855], [3.919, 1.989, 32.253], [3.928, 3.953, 27.977], [5.874, 3.945, 29.437], [5.88, 5.87, 30.838], [3.94, 5.846, 32.225]]}, "superlattice_after_relaxing": {"cell_A": [[7.836, 0.0, 0.0], [0.0, 7.836, 0.0], [0.0, 0.0, 32.923]], "symbols": ["Si", "Si", "Si", "Si", "Si", "Si", "Si", "Si", "Si", "Si", "Si", "Si", "Si", "Si", "Si", "Si", "Si", "Si", "Si", "Si", "Si", "Si", "Si", "Si", "Si", "Si", "Si", "Si", "Si", "Si", "Si", "Si", "Si", "Si", "Si", "Si", "Si", "Si", "Si", "Si", "Si", "Si", "Si", "Si", "Si", "Si", "Si", "Si", "Ge", "Ge", "Ge", "Ge", "Si", "Ge", "Ge", "Ge", "Ge", "Ge", "Ge", "Ge", "Si", "Si", "Ge", "Ge", "Ge", "Ge", "Ge", "Si", "Ge", "Ge", "Ge", "Ge", "Ge", "Ge", "Si", "Ge", "Si", "Ge", "Si", "Si", "Ge", "Ge", "Ge", "Ge", "Ge", "Ge", "Ge", "Ge", "Ge", "Ge", "Ge", "Si", "Ge", "Ge", "Si", "Ge"], "positions_A": [[-0.004, -0.001, 0.704], [1.962, -0.001, 2.02], [1.959, 1.959, 3.355], [0.003, 1.959, 4.694], [0.001, -0.002, 6.023], [1.959, -0.002, 7.359], [1.959, 1.959, 8.691], [0.0, 1.959, 10.024], [0.001, 0.001, 11.357], [1.959, 0.001, 12.693], [1.96, 1.957, 14.034], [-0.008, 1.955, 15.352], [-0.005, 3.918, 0.701], [1.962, 3.918, 2.017], [1.964, 5.876, 3.354], [0.0, 5.876, 4.684], [0.001, 3.919, 6.023], [1.959, 3.919, 7.358], [1.959, 5.876, 8.692], [0.001, 5.876, 10.026], [0.001, 3.917, 11.359], [1.958, 3.917, 12.697], [1.957, 5.88, 14.028], [-0.001, 5.882, 15.358], [3.922, 0.022, 0.688], [5.874, 0.007, 2.029], [5.877, 1.959, 3.368], [3.915, 1.959, 4.694], [3.917, -0.001, 6.026], [5.878, -0.001, 7.358], [5.878, 1.959, 8.691], [3.918, 1.959, 10.024], [3.917, -0.0, 11.357], [5.877, -0.001, 12.688], [5.876, 1.957, 14.019], [3.926, 1.958, 15.357], [3.923, 3.895, 0.684], [5.874, 3.911, 2.027], [5.872, 5.876, 3.354], [3.918, 5.876, 4.693], [3.917, 3.918, 6.026], [5.878, 3.918, 7.358], [5.877, 5.876, 8.693], [3.917, 5.876, 10.025], [3.917, 3.918, 11.36], [5.878, 3.919, 12.691], [5.879, 5.879, 14.025], [3.919, 5.879, 15.35], [7.827, 7.841, 16.742], [1.963, 7.847, 18.162], [1.979, 1.965, 19.608], [7.834, 1.965, 21.036], [7.827, 7.821, 22.38], [1.94, 7.829, 23.749], [1.955, 1.992, 25.141], [0.001, 1.972, 26.589], [7.83, 3.914, 16.723], [1.955, 3.91, 18.15], [1.952, 5.873, 19.565], [7.813, 5.872, 20.991], [0.017, 3.934, 22.402], [1.966, 3.925, 23.728], [1.987, 5.844, 25.16], [7.814, 5.866, 26.557], [3.927, 7.834, 16.734], [5.873, 7.816, 18.198], [5.857, 1.973, 19.607], [3.92, 1.992, 21.0], [3.927, 0.018, 22.347], [5.896, 7.806, 23.78], [5.881, 1.965, 25.166], [3.917, 1.964, 26.578], [3.924, 3.921, 16.728], [5.881, 3.941, 18.174], [5.882, 5.866, 19.577], [3.94, 5.845, 20.963], [3.9, 3.904, 22.371], [5.869, 3.947, 23.755], [5.852, 5.87, 25.182], [3.94, 5.872, 26.547], [7.834, 7.83, 27.994], [1.97, 7.828, 29.406], [1.995, 1.958, 30.84], [7.838, 1.957, 32.249], [7.827, 3.926, 28.018], [1.972, 3.927, 29.413], [1.96, 5.879, 30.842], [7.806, 5.879, 32.244], [3.922, 7.799, 27.962], [5.868, 7.808, 29.427], [5.843, 1.955, 30.847], [3.918, 1.956, 32.261], [3.928, 3.956, 27.974], [5.865, 3.946, 29.445], [5.875, 5.881, 30.836], [3.947, 5.879, 32.245]]}, "run_times": ["r²SCAN+rVV10 relaxation of a strained layer in VASP, 2 runs (4 to 32 atoms): 91 to 1,625 s each on 16 vCPUs (AMD EPYC).", "r²SCAN and HSE06 levels of a strained layer in VASP, 2 runs (4 to 32 atoms): 33 to 2,320 s each on 16 vCPUs (AMD EPYC).", "r²SCAN levels of a strained layer, without and with spin–orbit coupling, in VASP, 2 runs (4 to 32 atoms): 32 to 577 s each on 16 vCPUs (AMD EPYC).", "r²SCAN relaxation of the superlattice in VASP (96 atoms): 482 s on 60 vCPUs (AMD EPYC)."]}